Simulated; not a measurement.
{"film": "amorphous In–Ga–Zn oxide (In:Ga:Zn = 5:1:6)", "defect": "one H in an oxygen vacancy", "method": "Plane-wave PAW DFT in VASP 6.6.1, with the potentials In_d, Ga_d_GW, Zn, O and H, at 450 eV, in a periodic amorphous cell of about 72 metal atoms, made self-consistent at the one k-point (¼, ¼, ¼). Each run begins with a rough one in PBEsol, which in a charged cell gives a BRMIX warning, as it starts from neutral atoms. Every run is a single point at a structure that r²SCAN relaxed in our DFT code, in a cell that a learned potential had quenched. A defect's structure is a minimum from a search about one site. It needn't be the lowest there, nor its charge the stable one. The cell has one defect for about 100 O, and a uniform background cancels any charge. Its O are matched to the perfect film's by the least movement, which also names any vacant site, and a distance from the defect is from the nearest of that site and its H. r²SCAN and LAK are meta-GGAs, and HSE06 is a screened hybrid. A quadrupole coupling, as NMR sees it, is C_Q = eQV_zz/h, where V_zz is the largest principal value in size of the electric field gradient at the nucleus, with the atoms at rest and no spin. η is that tensor's asymmetry, from 0 to 1, and near 1 the sign of C_Q means little. Q is 2.85783 for ²H, −25.58 for ¹⁷O, 772 for ¹¹⁵In, 107 for ⁷¹Ga and 122 for ⁶⁷Zn, in mb (Pyykkö, Mol. Phys. 116, 1328, 2018), the last good to 8%. The cores are frozen, so their polarisation is left out. The atoms described are any H, any hydroxyl's O, the nearest metal to any H on metal and, where electrons are trapped, the nearby metal or pair of metals whose spheres gain most s electrons in r²SCAN. Beside an H, those must also match the metals that hold the electrons in our DFT code. If that leaves no O or no metal, the most changed one is added, which is that within 4 Å whose 1s level the defect moves most, up or down. In, Ga and Zn count as bonded to O within 2.65, 2.35 and 2.5 Å, and to H within 2.45, 2.2 and 2.25, and H to O within 1.3.", "film's_making": "The film is modelled by 7 cubic, periodic and stoichiometric cells of 162 atoms, with no surface and no hydrogen of their own. A learned potential cooled each from a melt, at 10 K/ps from 1,900 to 700 K, at no pressure. 1 more of this film's cells was dropped for beginning to crystallise. r²SCAN relaxed the cells to zero pressure, though a cube keeps a shear stress of about 1 GPa, and aged them: it put a vacancy (neutral, and +2) or a proton at each O, or a hydride beside each metal atom, relaxed, undid that and relaxed again, and kept any form that was over 0.04 eV lower with no O–O or metal–metal bond. A wider search can still find lower ones. A sputtered or ALD film isn't made so, and its structure may differ.", "known_errors": "Against PySCF's r²SCAN with all electrons in 11 small molecules, the gradients at In, Ga and Zn were on average 10 to 12% too small with the usual potentials, and 2 to 4% with semicore ones, which free the next s and p shells. With either they were about 4% too small at O, and 3% too large at H. In four cells of amorphous InGaZnO₄, semicore potentials raised In's by 10%, Ga's by 9% and Zn's by 4%. No value here is corrected for that. In five defects' cells with the usual potentials, a cutoff of 600 eV or four k-points moved an element's in r²SCAN by under 1% on average. No larger cell was tried, and no second code has repeated a film.", "lab_check": "Against seven measured couplings of Zn, Ga and O in crystalline oxides and hydroxides, r²SCAN's median miss was 20%, which misses our bar of 15%, LAK's 20% and HSE06's 18%. r²SCAN's were 20 to 26% too small at three Ga, 43% at the one Zn, and up to 17% too large at three O. With semicore potentials, which we tried afterwards, its median miss was 18%. We found none at In or H, or in a film.", "series": "Quadrupole couplings: single H atoms in oxygen vacancies in amorphous In–Ga–Zn oxide (In:Ga:Zn = 5:1:6)", "cell": {"name": "cell 4, site 81", "atoms_with_no_defect": "In30 Ga6 Zn36 O90", "side_Å": 12.75, "film's_density_g/cm³": 6.14}, "charge": "−1", "hydrogen_is": "H on metal", "metals_about_the_vacant_site_in_the_perfect_film": "In2Zn2", "atoms_within_4_Å_of_the_defect_or_described_below,_by_their_numbers_in_this_cell,_xyz_in_Å": "the vacant site: 3.24 -1.69 -0.54; H 161: 0.00 0.00 0.00; Zn 62: -1.05 -0.11 1.17; Zn 37: 3.52 -3.08 0.50; In 1: 1.75 -1.24 0.66; O 147: 2.24 0.11 -0.85; Zn 48: 4.15 0.35 -1.23; Zn 43: -0.69 2.49 -0.19; O 77: 4.24 -4.05 -1.23; In 3: 2.73 -3.36 -2.56; O 146: -0.47 1.74 -2.05; O 92: 0.06 -2.55 1.14; O 109: 1.79 -1.50 -2.94; O 103: -1.91 1.85 1.16; O 120: 2.23 0.49 1.87; O 96: -2.76 -0.90 0.55; Zn 64: 2.34 1.91 0.19; O 127: 5.30 -3.02 1.24; In 20: 1.32 0.74 -2.63; O 145: -0.51 -0.43 3.01; O 130: 6.08 -0.34 -1.11; In 18: -6.13 -2.00 -0.04; O 74: 0.98 3.29 0.43; O 73: 1.55 -4.64 -1.23; O 82: 4.32 1.45 0.52; O 142: 4.41 0.22 -3.22; O 86: 2.40 -4.16 1.80; In 12: -2.14 0.64 -2.74; Zn 71: 0.99 0.82 3.29; Zn 41: -3.46 0.94 0.30; In 26: -2.79 -2.45 -0.89; O 100: -0.55 -0.36 -3.81; O 95: 4.06 -2.89 -4.21; Zn 70: 4.07 0.84 2.41", "about_this_form": ["A wider search in r²SCAN has since found a lower form at this site and charge.", "In r²SCAN this form's highest filled level lies over the conduction edge or within 0.3 eV of it, so in a larger cell the band may take its electrons.", "Its H is bonded as at charge +1, and metals nearby trap the two further electrons. Except in Ga-rich films with no In, such forms nearly always lie over their site's form at +1 in HSE06, even with the Fermi level at the conduction edge."], "nuclei": [{"nucleus": "²H of atom 161", "is": "an H on metal", "neighbours_(and_how_many_O_each_metal_has)": "Zn at 1.58 Å (3 O), In at 2.24 Å (3 O); nearest O at 2.40 and 2.73 Å", "C_Q_MHz": {"r²SCAN": 0.058, "LAK": 0.06, "HSE06": 0.058}, "η": {"r²SCAN": 0.29, "LAK": 0.31, "HSE06": 0.3}}, {"nucleus": "¹⁷O of atom 86", "is": "the most changed O within 4 Å", "neighbours_(and_how_many_O_each_metal_has)": "Ga at 1.86 Å (4 O), Zn at 2.03 Å (3 O), In at 2.15 Å (6 O), Zn at 2.45 Å (5 O)", "from_the_defect_Å": 3.5, "in_the_perfect_film": "Ga at 1.89 Å (4 O), Zn at 1.96 Å (4 O), In at 2.24 Å (6 O), In at 2.48 Å (5 O)", "moved_from_there_Å": 0.67, "in_the_perfect_film_in_r²SCAN": {"C_Q_MHz": -2.79, "η": 0.78}, "C_Q_MHz": {"r²SCAN": 4.15, "LAK": 4.01, "HSE06": 4.34}, "η": {"r²SCAN": 0.73, "LAK": 0.75, "HSE06": 0.74}}, {"nucleus": "⁶⁷Zn of atom 62", "is": "the nearest metal to an H on metal", "neighbours": "O at 1.94, 1.99 and 2.14 Å; H at 1.58 Å; nearest metal Zn at 2.77 Å", "from_the_defect_Å": 1.58, "in_the_perfect_film": "O at 1.98, 1.99, 2.02 and 2.08 Å; nearest metal Zn at 2.78 Å", "moved_from_there_Å": 0.23, "in_the_perfect_film_in_r²SCAN": {"C_Q_MHz": 12.6, "η": 0.06}, "C_Q_MHz": {"r²SCAN": 24.1, "LAK": 24.5, "HSE06": 24.9}, "η": {"r²SCAN": 0.65, "LAK": 0.65, "HSE06": 0.67}}, {"nucleus": "¹¹⁵In of atom 1", "is": "a metal with a share of the trapped electrons", "neighbours": "O at 2.08, 2.16 and 2.19 Å; H at 2.24 Å; nearest metal Zn at 2.56 Å", "from_the_defect_Å": 1.97, "in_the_perfect_film": "O at 2.09, 2.10, 2.12, 2.14 and 2.48 Å; nearest metal Zn at 2.93 Å", "moved_from_there_Å": 0.16, "s_electrons_gained_in_r²SCAN": 0.12, "in_the_perfect_film_in_r²SCAN": {"C_Q_MHz": 200, "η": 0.72}, "C_Q_MHz": {"r²SCAN": 253, "LAK": 255, "HSE06": 272}, "η": {"r²SCAN": 0.84, "LAK": 0.87, "HSE06": 0.85}}, {"nucleus": "⁶⁷Zn of atom 37", "is": "a metal with a share of the trapped electrons", "neighbours": "O at 1.92, 2.03 and 2.11 Å; nearest metal In at 2.56 Å", "from_the_defect_Å": 1.76, "in_the_perfect_film": "O at 1.88, 1.96, 1.98 and 2.01 Å; nearest metal Zn at 2.92 Å", "moved_from_there_Å": 0.43, "s_electrons_gained_in_r²SCAN": 0.08, "in_the_perfect_film_in_r²SCAN": {"C_Q_MHz": 17.0, "η": 0.36}, "C_Q_MHz": {"r²SCAN": -19.0, "LAK": -19.6, "HSE06": -19.7}, "η": {"r²SCAN": 0.68, "LAK": 0.68, "HSE06": 0.69}}], "other_atoms_within_4_Å": {"columns": "the atom (and its neighbours), its distance from the defect in Å, C_Q in MHz in the perfect film in r²SCAN, the same here in r²SCAN, LAK and HSE06, and η here in r²SCAN", "rows": ["O 147 (In2Zn2) 2.09 -2.47 2.69 2.51 2.79 0.40", "Zn 48 (5 O, was 4 O) 2.34 15.7 33.5 34.3 33.8 0.29", "Zn 43 (4 O) 2.59 18.4 21.0 21.3 21.4 0.55", "O 77 (In2Zn2) 2.66 -2.60 -2.66 -2.51 -2.52 0.86", "In 3 (6 O) 2.66 215 226 223 237 0.77", "O 146 (In2Zn2) 2.73 1.17 -1.82 -1.71 -1.96 0.60", "O 92 (In3) 2.80 3.46 4.43 4.11 4.65 0.31", "O 109 (In4) 2.81 3.66 4.44 4.25 4.65 0.26", "O 103 (Zn4) 2.90 -2.85 2.43 2.30 2.52 0.93", "O 120 (InZn3) 2.94 -2.47 -2.02 -1.91 -2.09 0.80", "O 96 (InZn3) 2.96 -2.45 -2.36 -2.18 -2.54 0.94", "Zn 64 (5 O) 3.03 17.6 18.3 18.6 18.5 0.88", "O 127 (In2Zn2) 3.03 -2.02 -2.01 -1.94 -2.20 0.53", "In 20 (6 O) 3.03 174 173 174 183 0.57", "O 145 (InZn3) 3.08 -1.14 -1.52 -1.39 -1.62 0.32", "O 130 (InZn2) 3.20 -4.01 -4.02 -3.67 -4.34 0.78", "In 18 (4 O) 3.43 -233 -226 -222 -242 0.90", "O 74 (InZn3) 3.46 3.53 3.07 2.87 3.21 0.48", "O 73 (In4, was In3) 3.47 2.76 2.72 2.58 2.94 0.79", "O 82 (InZn3) 3.49 3.39 2.95 2.62 3.18 0.64", "O 142 (InZn3) 3.49 -1.83 1.41 1.40 1.45 0.48", "In 12 (5 O) 3.53 229 220 217 233 0.14", "Zn 71 (4 O) 3.54 13.2 13.2 13.6 13.7 0.58", "Zn 41 (4 O) 3.59 -13.7 -12.0 -12.1 -12.4 0.70", "In 26 (5 O) 3.82 193 208 206 221 0.46", "O 100 (In3Ga) 3.87 -2.19 -1.76 -1.73 -1.79 0.58", "O 95 (In2Ga) 3.94 3.98 3.38 3.05 3.58 0.64", "Zn 70 (4 O) 3.97 -23.8 -22.5 -22.9 -23.7 0.45"]}, "run_times": ["r²SCAN ground state, with core levels and field gradients, in VASP, 2 runs (162 atoms): 558 to 793 s each on 16 vCPUs (AMD EPYC).", "LAK ground state, with core levels and field gradients, in VASP (162 atoms): 589 s on 16 vCPUs (Intel Xeon).", "HSE06 ground state, with core levels and field gradients, in VASP (162 atoms): 3,716 s on 16 vCPUs (AMD EPYC)."]}